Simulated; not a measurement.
{"formula": "KPdNpSe3", "space_group": "Cmcm", "property": "orbital make-up of the electronic states", "method": {"name": "r²SCAN+rVV10, with Löwdin's projections of the states", "program": "our DFT code", "known_error": "In our tests on 61 crystals, our DFT code and VASP agreed within 0.05 eV on a centre and 1 point on a share nine times in ten, but another choice of orbitals often changes a share by 10 to 60% of itself, and typically moves a centre by 0.1 eV, or by 0.3 for an early metal's d and 0.7 for a metal's p."}, "notes": ["Our DFT code projects the states on free atoms' orbitals, made orthogonal by Löwdin's method, and our own script averages over energy, so counts and shares are approximate.", "A shell's centre is the mean energy of the middle 80% of its filled states, over all its element's atoms, and its marks are the means around their 10% and 90% points. Its count includes its share of the bonds, so a formally empty shell has one too.", "Energies are from the Fermi level, and states are counted down to −12 eV, or −17 for K 3p, Np 6d and Se 4p. A shell may have gaps between its marks, so its centre is a mean and needn't be a level. Weight in a distant band can pull a mark far out, and the centre too.", "In reality the 5f states of Np are much changed by spin–orbit coupling and by correlation, which are left out, so their figures are only a rough guide.", "Densities of states are of both spins, and are converged to about 5%, except beside narrow peaks and in dips. Those at the Fermi level are averaged over about 0.1 eV, so beside a steep edge they take in its tail.", "The empty d shell of K isn't projected on, though those of Ca, Sr and Ba are. So the other atoms' figures take in part of that weight, and can read up to about a fifth higher than they would beside one of those three.", "The rest of the states lies in shells that aren't named, such as most elements' outer s, or in no orbital, as between the atoms. Most metals' empty p shells aren't projected on, so their neighbours' counts and shares take in part of that weight.", "The d shell of Np is wide enough to take in part of the neighbours' states, so its weight in the filled states and at the Fermi level can be too high.", "These states are calculated without spin–orbit coupling, which would split Se 4p.", "The remaining notes are on the crystal's structure and ground state.", "A partly filled 5f shell has several states in r²SCAN, and a calculation can end in one that is up to 0.1 eV per atom above the lowest, with another gap and another ranking of the magnetic orders.", "The ground state's moments on neptunium are the spins alone, without the orbital moments that spin–orbit coupling brings. The real moments on neptunium, and their order, may be quite different, or they may vanish.", "r²SCAN puts the filled 5f levels of neptunium too high and the empty ones too low, which can close a gap.", "r²SCAN+rVV10 can give a metal moments that are too large, or that the real one lacks, and can choose the wrong order."], "caution": "The crystal's structure or ground state is in some doubt; see the notes after the results.", "values": {"filled_shells": {"K 3p": {"electrons_per_atom": 6.0, "centre_eV": -13.86, "lower_mark_eV": -14.0, "upper_mark_eV": -13.5}, "Pd 4d": {"electrons_per_atom": 9.1, "centre_eV": -2.61, "lower_mark_eV": -4.3, "upper_mark_eV": -0.6}, "Np 6d": {"electrons_per_atom": 2.4, "centre_eV": null, "lower_mark_eV": null, "upper_mark_eV": -1.0}, "Np 5f": {"electrons_per_atom": 4.0, "centre_eV": -0.92, "lower_mark_eV": -2.1, "upper_mark_eV": -0.4}, "Se 4p": {"electrons_per_atom": 4.5, "centre_eV": -2.71, "lower_mark_eV": -4.4, "upper_mark_eV": -0.7}}, "states_at_the_fermi_level_per_eV_per_atom": 0.42, "mean_states_per_eV_per_atom_in_ranges_from_the_fermi_level": {"−1.5 to 0 eV": 1.04, "−0.3 to 0 eV": 0.56, "0 to 0.3 eV": 0.42, "0 to 1.5 eV": 0.49}, "shares_at_the_fermi_level_percent": {"Se 4p": 39, "Pd 4d": 28, "Np 5f": 24, "Np 6d": 6, "the rest": 3}, "states_at_the_fermi_level_per_eV_per_atom_of_its_element": {"Pd 4d": 0.71, "Np 6d": 0.16, "Np 5f": 0.61, "Se 4p": 0.33}}, "structure": {"cell": {"a": 4.051, "b": 14.422, "c": 10.603}, "sites": [["K", "4c", 0, 0.2526, 0.25], ["Pd", "4c", 0, 0.5367, 0.25], ["Np", "4a", 0, 0, 0], ["Se", "4c", 0, 0.933, 0.25], ["Se", "8f", 0, 0.3665, 0.5516]], "relaxed_in": "r²SCAN+rVV10", "starting_structure": "a calculated one from the Alexandria database"}, "ground_state": {"method": "r²SCAN+rVV10", "program": "our DFT code", "energy_above_hull_meV_per_atom": 57, "magnetic_order": "antiferromagnetic", "kind_of_order_is_decided_in_this_method": false}, "notes_on_the_results": {"notes": ["Part of Np 6d lies far down, among the s bands, which pull its lower mark down to −12.7 eV, and can pull its centre too, which comes out at −3.89 eV, so neither is given as a value.", "Within 1.5 eV of the Fermi level the density of states, per eV and atom and averaged over about 0.1 eV, is highest (1.48) at −0.95 eV. It stays above half of that from −1.13 to −0.28 eV. Within 1.5 eV of the Fermi level it is lowest (0.12) at +0.85 eV.", "The remaining notes are on the crystal's structure and ground state.", "The magnetic order is undecided, since the lowest states are too close to rank with confidence.", "Spin–orbit coupling takes the ground state's density of states at the Fermi level from 0.42 to 0.55 per eV per atom."]}, "run_times": {"this_property": ["Our DFT code, r²SCAN+rVV10 single point with density of states (24 atoms, 108 k-points, 560-point k-mesh for the density of states, spin-polarised): 6.7 min on 16 vCPUs (Intel Xeon)."]}}